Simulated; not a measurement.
{"formula": "RbScF4", "space_group": "Cmcm", "property": "band gap", "method": {"name": "HSE06, without phonons or spin–orbit coupling, but for the values that name the coupling", "program": "dft"}, "notes": ["HSE06's band edges were sought on its k-mesh, at points where the ground state's bands lie at or near their edges, and where its own levels pointed to a narrower gap. So a place that symmetry doesn't fix is usually taken from those bands, and is only rough.", "Coordinates of k are in the reciprocal axes of the conventional cell."], "structure": {"cell": {"a": 4.096, "b": 12.988, "c": 7.993}, "sites": [["Rb", "4c", 0, 0.2692, 0.25], ["Sc", "4a", 0, 0, 0], ["F", "4b", 0, 0.5, 0], ["F", "4c", 0, 0.0345, 0.25], ["F", "8f", 0, 0.1487, 0.5488]], "relaxed_in": "r²SCAN", "starting_structure": "a calculated one from the Materials Project"}, "values": {"band_gap_eV": 8.54, "gap_type": "indirect", "valence_top_at": "near k = (0.5, 0, 0)", "conduction_bottom_at": "zone-boundary point k = (0, 1, 0)", "least_direct_gap_eV": 8.58, "least_direct_gap_at": "Γ", "band_gap_with_spin_orbit_eV": 8.53}, "ground_state": {"method": "r²SCAN", "program": "dft", "energy_above_hull_meV_per_atom": 8, "band_gap_eV": 6.76, "magnetic_order": "none"}, "notes_on_the_results": {"notes": ["The gap with spin–orbit coupling is HSE06's, less the 0.01 eV that the coupling takes from the gap in r²SCAN on this structure."], "on_the_method": {"known_error": "In our tests on 19 halides to which it gave over 6 eV, HSE06 was 2 eV narrower than the measured gap on average."}}, "run_times": {"this_property": ["HSE06 single point with band energies (12 atoms, 45 k-points, bands at 7 k-points): 32 s on 16 vCPUs (Intel Xeon).", "r²SCAN+SOC single point with band energies (12 atoms, 48 k-points, with a search for the band edges over many further k-points): 41 s on 16 vCPUs (Intel Xeon).", "Together these used 19 vCPU-minutes.", "Of these, the runs added for a study of the band edges with spin–orbit coupling (methods run: r²SCAN+SOC) used 11 vCPU-minutes.", "A calculation may also rest on runs that weren't added for it."]}}